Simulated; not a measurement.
{"formula": "Hf2NbZn6", "space_group": "P6/mmm", "property": "relaxed structure and formation energy", "method": {"name": "r²SCAN", "program": "dft", "known_error": "On alloys and other crystals with few anions or none in our tests, it missed measured formation enthalpies by 0.05 eV per atom and volumes by 1.5% on average. Its competing phases and elements may have used any of our builds. Put on one zero, their energies agreed within 0.13 meV per atom in nine of ten, but about one magnetic run in fifty ended in another state."}, "notes": ["A learned potential took the relaxation's first steps, and DFT finished it. No distortion of lower symmetry was looked for, except any that an order of spins or orbitals brings, so the crystal may be unstable against one.", "The values with spin–orbit coupling rest on a further run, with no atom moved. All the others leave it out.", "The hull is built from a list of measured and predicted phases of these elements, in the same method. Most of those were relaxed by a learned potential and then loosely by DFT, which in a few left the potential's cell as it was.", "In our tests the cohesive energies of 22 transition metals missed by 0.4 eV per atom on average, and a compound carries its elements' errors in proportion.", "The states at the Fermi level are averaged over about 0.1 eV.", "The formation energy is relative to hcp Hf, bcc Nb and hcp Zn.", "Our list of phases has no other structure of this formula, so none was compared."], "structure": {"cell": {"a": 7.366, "c": 3.075}, "sites": [["Hf", "2c", "1/3", "2/3", 0], ["Nb", "1a", 0, 0, 0], ["Zn", "6k", 0.3309, 0, 0.5]], "relaxed_in": "r²SCAN", "before_relaxation": {"source": "a calculated one from the Alexandria database", "space_group": "P6/mmm", "cell": {"a": 7.461, "c": 3.082}, "sites": [["Hf", "2c", "1/3", "2/3", 0], ["Nb", "1a", 0, 0, 0], ["Zn", "6k", 0.3309, 0, 0.5]]}}, "values": {"formation_energy_eV_per_atom": -0.212, "energy_above_hull_meV_per_atom": 58, "cohesive_energy_eV_per_atom": 3.32, "band_gap_eV": 0.0, "states_at_fermi_level_per_eV_per_atom": 0.58, "unenhanced_sommerfeld_coefficient_mJ_per_K2_per_mol_of_atoms": 1.37, "density_g_per_cm3": 9.68, "volume_Å3_per_atom": 16.06, "magnetic_order": "none", "formation_energy_with_spin_orbit_eV_per_atom": -0.211, "band_gap_with_spin_orbit_eV": 0.0, "states_at_fermi_level_with_spin_orbit_per_eV_per_atom": 0.58, "dimensions_of_bonding": 3, "is_polar": false, "nearest_neighbours_Å": {"Zn–Zn": 2.44, "Nb–Zn": 2.88, "Hf–Zn": 2.9}, "neighbours": {"Hf": "12 Zn at 2.90 Å and 2 Hf at 3.08 Å", "Nb": "12 Zn at 2.88 Å and 2 Nb at 3.08 Å", "Zn": "5 Zn (2 at 2.44, 1 at 2.49 and 2 at 3.08 Å), 2 Nb at 2.88 Å and 4 Hf at 2.90 Å"}, "lowest_mixture_of_other_formulas": [{"formula": "HfZn2", "space_group": "Fd-3m", "share_of_atoms": 0.667, "formation_energy_eV_per_atom": -0.288, "structure_is_from": "the Materials Project"}, {"formula": "NbZn2", "space_group": "P6_3/mmc", "share_of_atoms": 0.333, "formation_energy_eV_per_atom": -0.232, "structure_is_from": "the Materials Project"}], "energy_above_that_mixture_meV_per_atom": 58}, "notes_on_the_results": {"notes": ["No lower state came from starting with parallel or opposed spins."]}, "run_times": {"relaxation_and_ground_state": ["The learned potential PET-MAD, first guess at the structure, which DFT may not use (9 atoms): 20 s on 4 vCPUs (AMD EPYC).", "r²SCAN single point, 10 runs: from 7 s (9 atoms, 300 k-points, light settings) to 35 s (18 atoms, 150 k-points, spin-polarised, light settings) on 4 vCPUs (AMD EPYC), summing to 2.6 min.", "r²SCAN single point (18 atoms, 216 k-points, spin-polarised, light settings): 27 s on 16 vCPUs (AMD EPYC).", "r²SCAN relaxation (9 atoms, 300 k-points, 5 steps): 14 s on 4 vCPUs (AMD EPYC).", "r²SCAN relaxation (9 atoms, 784 k-points, 4 steps): 10 s on 16 vCPUs (AMD EPYC).", "r²SCAN single point with band energies (9 atoms, 351 k-points, bands at 152 k-points): 11 s on 16 vCPUs (AMD EPYC).", "r²SCAN single point with density of states (9 atoms, 160 k-points, 1,280-point k-mesh for the density of states): 14 s on 4 vCPUs (AMD EPYC).", "r²SCAN+SOC single point with density of states (9 atoms, 160 k-points, 1,280-point k-mesh for the density of states): 19 s on 16 vCPUs (AMD EPYC).", "Together these used 31 vCPU-minutes."]}}